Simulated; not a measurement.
{"material": "amorphous SiO₂/largely crystalline HfO₂ with an oxide layer of 75% Li and 25% Ga", "family": "dipole layers between amorphous silica and largely crystalline hafnia", "design": {"dopant": "Li", "codopant": "Ga", "share": 25}, "added_cations_1e14_per_cm2": {"Ga": 1.81, "Li": 5.44}, "method": "Learned potentials made this structure. NEP89 quenched the two films, and PET-MAD relaxed them, and then, with every mass set to 25 u, melted the middle of the stack at 5000 K, held it at 3200 K for 4.5 ps, cooled it to 1400 K in 9 ps and then to 100 K, and relaxed it. r²SCAN at 500 eV (PAW, Γ point, dipole correction) then relaxed it for up to 12 steps, towards 0.12 eV/Å. Atoms tagged 0 stayed where the potentials put them, and those tagged 2 moved as one body. The undoped stacks' and crystalline oxides' values were calculated beforehand in the DFT code, with the same PAW files. A threshold shift is the vacuum step of a blank, which is the same stack with a layer of HfO₂, less this stack's.", "check_against_measurements": "This method missed its check: for six elements, differences between mean shifts were 0.32 V off, where 0.25 was allowed and predicting no change gives 0.44. That supports a large change's direction, and not its size. The other quantities are unchecked. No measured shift was compared for Ga. No measured shift was compared for Li.", "limits": "There is no silicon channel, gate metal or fixed charge, and the layer was put at the interface by hand. The potentials have no explicit long-range electrostatics. PET-MAD's energies favour large dipoles more than r²SCAN's do, so it probably exaggerates differences between layers. The slab's free faces can set its gap. The melt's height is fixed by an assumed volume for each oxide, which the added thickness mostly repeats.", "note": "This is one small glass. Its step scatters from glass to glass by 0.6 to 1.2 V, depending on the layer, so only the mean of many is a prediction. A state's shares are as the DFT code divides it among the atoms, and another division would give other shares.", "zero_of_the_shifts": "The blank only adds HfO₂ to HfO₂, which should shift nothing, yet its vacuum step lies 0.26 ± 0.05 V from that of the stack with no layer, for an unknown cause. So the zero of these shifts is unsure by about that much, and those from the blank were mostly more negative than the measured ones.", "threshold_shift_of_all_cells_V": {"mean": -0.715, "standard_error": 0.075, "cells": 126, "mean_from_the_stack_with_no_layer": -0.449}, "r2SCAN": {"vacuum_step_hafnia_less_silica_eV": 0.227, "slab_gap_eV": 3.957, "highest_filled_state_shares": {"O": 0.95, "Si": 0.0, "Hf": 0.05, "Li": 0.0, "Ga": 0.0}, "lowest_empty_state_shares": {"O": 0.6, "Si": 0.08, "Hf": 0.12, "Li": 0.07, "Ga": 0.13}, "threshold_shift_V": -0.974, "largest_force_left_eV_per_angstrom": 0.103, "dopants": {"Ga": {"effective_coordination_number": 3.94, "oxygen_bond_angstrom": 1.842, "share_of_its_oxygens_on_Si": 0.25, "share_of_its_oxygens_on_Hf": 1.0}, "Li": {"effective_coordination_number": 3.06, "oxygen_bond_angstrom": 1.972, "share_of_its_oxygens_on_Si": 0.45, "share_of_its_oxygens_on_Hf": 0.7}}, "Si_O_Si_bridges": 44, "oxygens_on_one_Si": 8, "O_O_bonds": 0}, "structure_from_the_learned_potentials": {"cell_angstrom": [10.5, 10.5, 28.0], "elements": "O Si Si O Si Si O O O O O O O O Si Si O Si O O Si O Si O O O O O O O O O Si Si Si Si O Si O O O O O O O O O Si Si Si O O Si O Si Si Si O O Si O Si O O O O O O O O Si O O O O Hf O Hf Hf O O Hf O O Hf O O O O O O O O O Hf O O O O Hf Hf O Hf Hf Hf O O Hf O Hf O O Hf Hf Hf O Hf O Hf Hf O Hf O O O O O O O O O O O O Hf O O Hf O O Hf Hf O O O O Li Li Li O Ga Li O O Li O Li Ga", "tags": "00111101010010011110101010000111100000111001111110000100010111100000100121211221211121122222111212121221122221222221121211111112212111122221121211111111111111", "positions_angstrom": [[3.792, 8.636, 7.878], [7.759, 6.128, 6.145], [9.757, 1.104, 9.631], [5.811, 8.592, 12.951], [0.122, 8.751, 9.215], [2.176, 9.784, 11.426], [2.529, 9.743, 5.949], [3.779, 5.27, 10.009], [0.84, 8.974, 7.752], [9.836, 7.294, 9.278], [9.82, 1.981, 8.281], [0.315, 0.647, 6.261], [1.195, 8.943, 10.422], [5.934, 2.507, 5.855], [5.158, 8.145, 8.62], [7.625, 0.294, 11.44], [8.07, 3.801, 12.026], [3.134, 1.324, 9.277], [0.529, 1.56, 10.51], [5.305, 6.587, 8.237], [0.963, 1.384, 13.457], [7.894, 6.068, 7.756], [4.68, 5.125, 11.423], [7.062, 10.428, 5.809], [6.518, 2.931, 9.916], [6.581, 5.103, 5.697], [7.075, 1.338, 8.007], [5.059, 8.904, 5.572], [7.426, 7.683, 5.736], [5.064, 8.286, 10.235], [3.211, 8.717, 12.091], [6.304, 0.31, 10.43], [7.303, 4.124, 10.664], [0.003, 4.905, 6.284], [1.467, 10.311, 7.034], [2.9, 5.617, 6.078], [6.392, 8.9, 7.877], [5.436, 4.038, 6.162], [0.721, 4.345, 10.905], [4.589, 6.539, 12.254], [8.52, 1.377, 10.584], [0.161, 3.307, 6.131], [8.515, 2.015, 5.958], [6.181, 5.26, 10.782], [8.46, 9.49, 11.888], [1.442, 10.456, 12.737], [2.627, 2.783, 9.861], [8.417, 1.102, 13.946], [6.124, 1.477, 9.295], [7.073, 1.446, 6.389], [10.377, 5.223, 7.883], [4.625, 1.343, 8.586], [3.629, 8.592, 6.242], [8.624, 4.966, 9.969], [6.535, 8.962, 6.238], [9.963, 1.967, 6.661], [4.356, 5.309, 8.502], [1.394, 1.777, 14.956], [9.2, 5.596, 5.563], [1.379, 2.879, 10.963], [3.071, 0.315, 10.547], [4.74, 8.142, 11.852], [9.644, 10.03, 9.273], [1.372, 5.433, 5.61], [4.016, 4.548, 5.491], [2.956, 5.472, 7.704], [5.168, 4.098, 7.778], [2.117, 0.875, 8.108], [9.859, 1.499, 13.294], [3.246, 7.139, 5.671], [9.157, 5.873, 8.736], [7.234, 1.096, 12.806], [4.296, 7.442, 22.509], [7.43, 1.023, 17.674], [0.798, 10.256, 22.464], [6.011, 10.355, 18.409], [1.252, 1.103, 17.792], [0.798, 3.636, 20.974], [4.298, 8.888, 20.987], [7.634, 3.77, 18.796], [6.05, 5.051, 20.492], [0.828, 8.118, 16.715], [4.285, 7.303, 14.964], [4.317, 9.118, 18.832], [4.297, 3.635, 20.976], [1.468, 6.352, 17.281], [6.096, 6.534, 16.579], [6.05, 10.301, 20.502], [0.797, 5.002, 22.449], [7.795, 10.256, 22.463], [7.8, 5.003, 22.449], [2.548, 5.05, 20.493], [9.643, 3.33, 16.792], [0.108, 7.201, 12.463], [2.55, 10.25, 18.397], [7.795, 2.198, 22.505], [4.272, 3.893, 12.258], [7.795, 7.443, 22.507], [4.218, 6.344, 18.228], [6.046, 6.298, 22.079], [4.385, 7.817, 16.834], [4.295, 2.196, 22.507], [0.798, 8.89, 20.989], [0.996, 2.714, 16.813], [7.774, 2.78, 17.045], [2.548, 2.521, 20.692], [9.548, 7.775, 20.697], [7.797, 8.889, 20.988], [9.546, 10.302, 20.507], [6.099, 5.246, 18.296], [6.046, 7.775, 20.696], [2.547, 10.302, 20.504], [9.547, 6.296, 22.079], [9.546, 1.054, 22.088], [2.547, 6.298, 22.079], [1.005, 9.026, 18.788], [6.122, 6.761, 14.24], [0.797, 2.198, 22.504], [7.675, 7.869, 17.167], [6.047, 1.05, 22.086], [8.109, 6.656, 12.765], [9.696, 5.505, 12.169], [5.913, 3.659, 16.849], [4.316, 3.898, 18.911], [7.919, 2.365, 14.892], [1.744, 2.515, 12.521], [4.32, 1.068, 17.864], [9.546, 2.523, 20.693], [4.301, 10.254, 22.461], [6.486, 4.87, 14.305], [4.298, 5.002, 22.449], [7.834, 6.287, 18.339], [0.29, 8.22, 14.811], [1.004, 3.818, 18.73], [9.111, 8.306, 13.498], [9.548, 5.05, 20.491], [6.045, 2.522, 20.693], [7.796, 3.637, 20.974], [2.548, 7.776, 20.697], [2.675, 9.061, 16.708], [2.534, 5.089, 18.379], [2.547, 1.053, 22.087], [7.524, 9.051, 18.853], [0.797, 7.442, 22.508], [9.495, 8.552, 17.178], [5.955, 9.172, 16.714], [1.809, 5.033, 9.448], [6.636, 9.57, 14.722], [9.3, 4.99, 18.644], [2.836, 3.689, 16.763], [7.975, 3.989, 13.899], [9.587, 9.855, 18.626], [7.698, 7.8, 15.014], [8.474, 10.165, 14.61], [3.271, 3.194, 13.473], [9.707, 4.622, 13.876], [1.6, 7.779, 13.516], [4.358, 2.815, 17.415]]}, "structure_after_r2SCAN": {"cell_angstrom": [10.5, 10.5, 28.0], "elements": "O Si Si O Si Si O O O O O O O O Si Si O Si O O Si O Si O O O O O O O O O Si Si Si Si O Si O O O O O O O O O Si Si Si O O Si O Si Si Si O O Si O Si O O O O O O O O Si O O O O Hf O Hf Hf O O Hf O O Hf O O O O O O O O O Hf O O O O Hf Hf O Hf Hf Hf O O Hf O Hf O O Hf Hf Hf O Hf O Hf Hf O Hf O O O O O O O O O O O O Hf O O Hf O O Hf Hf O O O O Li Li Li O Ga Li O O Li O Li Ga", "tags": "00111101010010011110101010000111100000111001111110000100010111100000100121211221211121122222111212121221122221222221121211111112212111122221121211111111111111", "positions_angstrom": [[3.792, 8.636, 7.878], [7.759, 6.128, 6.145], [9.744, 1.073, 9.607], [5.792, 8.524, 12.92], [0.108, 8.735, 9.196], [2.183, 9.725, 11.379], [2.529, 9.743, 5.949], [3.776, 5.232, 9.996], [0.84, 8.974, 7.752], [9.82, 7.29, 9.261], [9.82, 1.981, 8.281], [0.315, 0.647, 6.261], [1.19, 8.907, 10.383], [5.934, 2.507, 5.855], [5.158, 8.145, 8.62], [7.608, 0.175, 11.342], [8.136, 3.674, 11.951], [3.146, 1.29, 9.275], [0.526, 1.511, 10.472], [5.305, 6.587, 8.237], [0.917, 1.301, 13.364], [7.894, 6.068, 7.756], [4.648, 5.043, 11.421], [7.062, 10.428, 5.809], [6.495, 2.887, 9.917], [6.581, 5.103, 5.697], [7.075, 1.338, 8.007], [5.059, 8.904, 5.572], [7.426, 7.683, 5.736], [5.059, 8.258, 10.225], [3.191, 8.641, 12.046], [6.288, 0.22, 10.345], [7.312, 4.067, 10.652], [0.003, 4.905, 6.284], [1.467, 10.311, 7.034], [2.9, 5.617, 6.078], [6.392, 8.9, 7.877], [5.436, 4.038, 6.162], [0.723, 4.291, 10.81], [4.57, 6.477, 12.206], [8.488, 1.311, 10.535], [0.161, 3.307, 6.131], [8.515, 2.015, 5.958], [6.166, 5.168, 10.821], [8.458, 9.373, 11.736], [1.432, 10.4, 12.653], [2.643, 2.74, 9.857], [8.389, 0.978, 13.826], [6.118, 1.445, 9.285], [7.073, 1.446, 6.389], [10.377, 5.223, 7.883], [4.625, 1.343, 8.586], [3.629, 8.592, 6.242], [8.606, 4.929, 9.928], [6.535, 8.962, 6.238], [9.963, 1.967, 6.661], [4.356, 5.309, 8.502], [1.338, 1.638, 14.862], [9.2, 5.596, 5.563], [1.377, 2.832, 10.922], [3.095, 0.248, 10.512], [4.72, 8.078, 11.829], [9.629, 10.009, 9.215], [1.372, 5.433, 5.61], [4.016, 4.548, 5.491], [2.956, 5.472, 7.704], [5.168, 4.098, 7.778], [2.117, 0.875, 8.108], [9.818, 1.396, 13.16], [3.246, 7.139, 5.671], [9.157, 5.873, 8.736], [7.188, 0.936, 12.711], [4.241, 7.264, 22.263], [7.372, 0.82, 17.437], [0.744, 10.079, 22.218], [5.943, 10.163, 18.166], [1.164, 0.981, 17.659], [0.743, 3.459, 20.728], [4.244, 8.71, 20.741], [7.561, 3.58, 18.584], [5.995, 4.874, 20.246], [0.823, 7.978, 16.522], [4.136, 7.123, 14.797], [4.249, 8.944, 18.594], [4.242, 3.458, 20.73], [1.625, 6.244, 16.974], [6.011, 6.378, 16.335], [5.995, 10.124, 20.256], [0.742, 4.824, 22.203], [7.74, 10.078, 22.217], [7.745, 4.825, 22.203], [2.493, 4.872, 20.247], [9.562, 3.174, 16.63], [0.176, 7.078, 12.347], [2.499, 10.131, 18.169], [7.74, 2.02, 22.259], [4.146, 3.848, 12.253], [7.74, 7.265, 22.261], [4.226, 6.175, 18.073], [5.992, 6.12, 21.833], [4.273, 7.655, 16.665], [4.241, 2.018, 22.261], [0.743, 8.712, 20.743], [0.92, 2.592, 16.685], [7.706, 2.585, 16.856], [2.493, 2.344, 20.446], [9.493, 7.598, 20.451], [7.743, 8.711, 20.742], [9.491, 10.124, 20.261], [6.058, 5.061, 18.072], [5.992, 7.597, 20.45], [2.492, 10.125, 20.258], [9.492, 6.119, 21.833], [9.491, 0.877, 21.842], [2.492, 6.12, 21.833], [0.969, 8.866, 18.532], [6.024, 6.62, 14.168], [0.743, 2.021, 22.258], [7.633, 7.69, 16.947], [5.992, 0.873, 21.84], [8.165, 6.554, 12.567], [9.738, 5.408, 12.092], [5.87, 3.486, 16.604], [4.263, 3.697, 18.658], [7.879, 2.251, 14.733], [1.69, 2.48, 12.483], [4.265, 0.896, 17.603], [9.492, 2.345, 20.447], [4.247, 10.076, 22.215], [6.468, 4.752, 14.072], [4.244, 4.824, 22.203], [7.795, 6.067, 18.058], [0.288, 8.159, 14.628], [0.957, 3.726, 18.487], [9.112, 8.188, 13.358], [9.493, 4.872, 20.245], [5.991, 2.345, 20.447], [7.741, 3.46, 20.728], [2.493, 7.598, 20.451], [2.632, 8.976, 16.475], [2.546, 4.931, 18.148], [2.492, 0.875, 21.841], [7.462, 8.868, 18.608], [0.743, 7.265, 22.262], [9.462, 8.296, 16.984], [5.87, 8.982, 16.476], [1.818, 4.988, 9.403], [6.599, 9.432, 14.534], [9.248, 4.779, 18.391], [2.789, 3.53, 16.512], [8.008, 3.906, 13.813], [9.52, 9.651, 18.387], [7.678, 7.646, 14.818], [8.47, 10.04, 14.487], [3.122, 3.257, 13.553], [9.727, 4.554, 13.83], [1.658, 7.643, 13.412], [4.308, 2.64, 17.143]]}, "run_times": ["melt and quench of 2 cells with the learned potential PET-MAD, 64 runs (158 atoms): 2,067 to 6,569 s each on 4 vCPUs (AMD EPYC, Intel Xeon).", "r²SCAN relaxation, 126 runs (158 atoms): 96 to 869 s each on 16 vCPUs (AMD EPYC, Intel Xeon).", "HSE06 single point, 4 runs (158 atoms): 362 to 880 s each on 16 vCPUs (AMD EPYC, Intel Xeon)."]}